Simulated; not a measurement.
{"formula": "CuSe", "space_group": "P6_3mc", "property": "plasma frequency and Fermi velocity", "method": {"name": "r²SCAN", "program": "The DFT code and BoltzTraP2 26.3.1", "known_error": "In our tests on 28 metals, its plasma frequencies missed the measured ones by 13% in the median and were mostly too high, most of all in the magnets Fe and FeSn, at 1.7 and 2.6 times the measured."}, "notes": ["BoltzTraP2 interpolated the bands from 488 irreducible k-points. The sums over the Fermi surface are at 300 K, without spin–orbit coupling. The plasma frequency is Drude's, unscreened. All electrons are taken to have one mean free path λ, which isn't calculated. Correlations that make electrons heavier are left out."], "values": {"plasma_frequency_eV": 4.96, "rms_fermi_velocity_1e5_m_per_s": 5.1, "resistivity_times_mean_free_path_1e-16_ohm_m2": 10.4, "lowest_plasma_frequency_eV": 4.76, "highest_plasma_frequency_eV": 5.05, "resistivity_times_mean_free_path_along_best_axis_1e-16_ohm_m2": 9.83, "resistivity_times_mean_free_path_along_worst_axis_1e-16_ohm_m2": 11.7}, "structure": {"cell": {"a": 3.764, "c": 6.554}, "sites": [["Cu", "2b", "1/3", "2/3", 0], ["Se", "2b", "1/3", "2/3", 0.3589]], "relaxed_in": "r²SCAN", "starting_structure": "a calculated one from the Open Quantum Materials Database"}, "ground_state": {"method": "r²SCAN", "program": "dft", "energy_above_hull_meV_per_atom": 30, "magnetic_order": "none"}, "notes_on_the_results": {"notes": ["The plasma frequency is 5.05 eV in the ab plane and 4.76 along c, with a root mean square of 4.96. On their own k-mesh, these sums have 0.73 states per eV and atom at the Fermi level.", "The resistivity times λ is 9.83 × 10⁻¹⁶ Ω m² in the ab plane and 11.7 along c, with a harmonic mean of 10.4.", "The remaining notes are on the crystal's structure and ground state.", "The crystal lies 30 meV per atom above another structure of this formula, one from our own calculations in space group P-3m1.", "Another structure of this formula, one from the Materials Project in space group Cmcm, lies 11 meV per atom below the crystal."]}, "run_times": {"this_property": ["r²SCAN single point with band energies, 5 runs (4 atoms, 726 k-points): from 18 s (bands at 76 k-points) to 29 s (bands at 320 k-points) on 4 vCPUs (Intel Xeon), summing to 2.1 min.", "BoltzTraP2, band interpolation and Boltzmann transport, 3 runs (4 atoms, 5 bands): from 5 s (76 irreducible k-points) to 10 s (488 irreducible k-points) on 4 vCPUs (AMD EPYC), summing to 22 s.", "Together these used 9.7 vCPU-minutes."]}}